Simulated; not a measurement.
{"formula": "La2NiGe2", "space_group": "C2/m", "property": "plasma frequency and Fermi velocity", "method": {"name": "r²SCAN", "program": "The DFT code and BoltzTraP2 26.3.1", "known_error": "In our tests on 28 metals, its plasma frequencies missed the measured ones by 13% in the median and were mostly too high, most of all in the magnets Fe and FeSn, at 1.7 and 2.6 times the measured."}, "notes": ["BoltzTraP2 interpolated the bands from 1876 irreducible k-points. The sums over the Fermi surface are at 300 K, without spin–orbit coupling. The plasma frequency is Drude's, unscreened. All electrons are taken to have one mean free path λ, which isn't calculated. Correlations that make electrons heavier are left out."], "values": {"plasma_frequency_eV": 1.42, "rms_fermi_velocity_1e5_m_per_s": 2.33, "resistivity_times_mean_free_path_1e-16_ohm_m2": 62.1, "lowest_plasma_frequency_eV": 0.99, "highest_plasma_frequency_eV": 1.6, "resistivity_times_mean_free_path_along_best_axis_1e-16_ohm_m2": 49.0, "resistivity_times_mean_free_path_along_worst_axis_1e-16_ohm_m2": 110}, "structure": {"cell": {"a": 11.19, "b": 4.272, "c": 11.079, "beta": 117.86}, "sites": [["La", "4i", 0.103, 0, 0.3968], ["La", "4i", 0.2924, 0, 0.8589], ["Ni", "4i", 0.4532, 0, 0.1948], ["Ge", "4i", 0.0425, 0, 0.9112], ["Ge", "4i", 0.3901, 0, 0.3813]], "relaxed_in": "r²SCAN", "starting_structure": "a calculated one from the Alexandria database"}, "ground_state": {"method": "r²SCAN", "program": "dft", "energy_above_hull_meV_per_atom": 23, "magnetic_order": "none"}, "notes_on_the_results": {"notes": ["The plasma frequency is 1.60 eV along b, 1.57 at 10° from c and 0.99 at 10° from the normal to the bc plane, with a root mean square of 1.42. On their own k-mesh, these sums have 0.33 states per eV and atom at the Fermi level.", "The resistivity times λ is 49.0 × 10⁻¹⁶ Ω m² at 8° from c, 53.1 along b and 110 at 8° from the normal to the bc plane, with a harmonic mean of 62.1."]}, "run_times": {"this_property": ["r²SCAN single point with band energies, 8 runs (10 atoms, 240 k-points): from 17 s (bands at 112 k-points) to 76 s (bands at 707 k-points) on 16 vCPUs (Intel Xeon), summing to 6.0 min.", "BoltzTraP2, band interpolation and Boltzmann transport, 4 runs (10 atoms, 6 bands): from 3 s (112 irreducible k-points) to 13 s (1,876 irreducible k-points) on 4 vCPUs (Intel Xeon), summing to 23 s.", "Together these used 98 vCPU-minutes."]}}